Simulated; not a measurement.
{"formula": "Bi2CuO4", "space_group": "P4/ncc", "property": "Raman spectrum", "method": {"name": "harmonic modes at Γ, from force constants by displacements in r²SCAN, and Raman tensors by perturbation theory in PBEsol, with Placzek's formula for a powder's areas at 532 nm and 300 K, off resonance", "program": "The DFT code, with our own scripts for the modes, their symmetries and their areas", "known_error": "In our tests on 11 magnets with a gap, ten of them with a U, half of 62 measured Raman lines were met within 1.2%, and nine in ten within 3.8%."}, "notes": ["Strongest means of largest area. Widths aren't calculated, and a narrow line may stand taller.", "At third order the DFT code takes a magnet only in a GGA without a U, whose gap is usually far too narrow, and the response may then be several times too large. So the lines' areas, the permittivity and any longitudinal frequency are unsettled, and nothing that rests on them counts as a value.", "Only a few kinds of bond are examined in naming a mode's motion, so it may also stretch others.", "Scattering by magnons is left out.", "The vibrations are calculated without spin–orbit coupling, which can shift them with such heavy atoms.", "The remaining notes are on the crystal's structure and ground state.", "r²SCAN can choose the wrong magnetic order, or give one to a crystal that really has none."], "caution": "Some of these results are doubtful; see the notes after them.", "structure": {"origin_choice": 2, "cell": {"a": 8.497, "c": 5.849}, "sites": [["Bi", "8f", 0.0815, 0.9185, 0.25], ["Cu", "4c", 0.25, 0.25, 0.0772], ["O", "16g", 0.0488, 0.1439, 0.0895]], "relaxed_in": "r²SCAN", "starting_structure": "a measured one from the Crystallography Open Database"}, "values": {"lines_allowed_by_symmetry": 25, "strongest_line_cm-1": null, "strongest_line_percent_of_area": null, "strongest_line_efficiency_1e-9_per_cm_per_sr": null, "total_efficiency_1e-9_per_cm_per_sr": null, "lines": [{"frequency_cm-1": 75, "symmetry": "Eg", "area_percent_of_strongest": null, "kinetic_energy_and_motion": "Bi 94%"}, {"frequency_cm-1": 80, "symmetry": "B1g", "area_percent_of_strongest": null, "kinetic_energy_and_motion": "Bi 100%"}, {"frequency_cm-1": 109, "symmetry": "Eg", "area_percent_of_strongest": null, "kinetic_energy_and_motion": "Bi 79%"}, {"frequency_cm-1": 127, "symmetry": "Eg", "area_percent_of_strongest": null, "kinetic_energy_and_motion": "Bi 85%"}, {"frequency_cm-1": 127, "symmetry": "A1g", "area_percent_of_strongest": null, "kinetic_energy_and_motion": "Bi 76%, Cu 16%"}, {"frequency_cm-1": 131, "symmetry": "B1g", "area_percent_of_strongest": null, "kinetic_energy_and_motion": "Bi 99%"}, {"frequency_cm-1": 137, "symmetry": "B2g", "area_percent_of_strongest": null, "kinetic_energy_and_motion": "Bi 96%"}, {"frequency_cm-1": 137, "symmetry": "A1g", "area_percent_of_strongest": null, "kinetic_energy_and_motion": "Cu 78%, Bi 18%"}, {"frequency_cm-1": 189, "symmetry": "Eg", "area_percent_of_strongest": null, "kinetic_energy_and_motion": "O 43%, Cu 41%, Bi 15%"}, {"frequency_cm-1": 192, "symmetry": "Eg", "area_percent_of_strongest": null, "kinetic_energy_and_motion": "Cu 52%, O 28%, Bi 20%"}, {"frequency_cm-1": 263, "symmetry": "A1g", "area_percent_of_strongest": null, "kinetic_energy_and_motion": "O 92%"}, {"frequency_cm-1": 280, "symmetry": "B1g", "area_percent_of_strongest": null, "kinetic_energy_and_motion": "O 100%"}, {"frequency_cm-1": 289, "symmetry": "B2g", "area_percent_of_strongest": null, "kinetic_energy_and_motion": "O 98%"}, {"frequency_cm-1": 289, "symmetry": "Eg", "area_percent_of_strongest": null, "kinetic_energy_and_motion": "O 69%, Cu 27%"}, {"frequency_cm-1": 311, "symmetry": "Eg", "area_percent_of_strongest": null, "kinetic_energy_and_motion": "O 93%"}, {"frequency_cm-1": 355, "symmetry": "B1g", "area_percent_of_strongest": null, "kinetic_energy_and_motion": "O 100%"}, {"frequency_cm-1": 408, "symmetry": "A1g", "area_percent_of_strongest": null, "kinetic_energy_and_motion": "O 97%"}, {"frequency_cm-1": 410, "symmetry": "Eg", "area_percent_of_strongest": null, "kinetic_energy_and_motion": "O 87%"}, {"frequency_cm-1": 444, "symmetry": "B2g", "area_percent_of_strongest": null, "kinetic_energy_and_motion": "O 100%; stretches Cu–O"}, {"frequency_cm-1": 451, "symmetry": "Eg", "area_percent_of_strongest": null, "kinetic_energy_and_motion": "O 80%, Cu 18%; stretches Cu–O"}, {"frequency_cm-1": 460, "symmetry": "B1g", "area_percent_of_strongest": null, "kinetic_energy_and_motion": "O 99%"}, {"frequency_cm-1": 522, "symmetry": "Eg", "area_percent_of_strongest": null, "kinetic_energy_and_motion": "O 95%; stretches Cu–O"}, {"frequency_cm-1": 555, "symmetry": "B2g", "area_percent_of_strongest": null, "kinetic_energy_and_motion": "O 98%"}, {"frequency_cm-1": 568, "symmetry": "Eg", "area_percent_of_strongest": null, "kinetic_energy_and_motion": "O 89%; stretches Cu–O"}, {"frequency_cm-1": 572, "symmetry": "A1g", "area_percent_of_strongest": null, "kinetic_energy_and_motion": "O 99%; stretches Cu–O"}], "optical_modes_by_where_symmetry_allows_them": {"Raman": "5A1g + 5B1g + 4B2g + 11Eg", "infrared": "5A2u + 10Eu", "neither Raman nor infrared": "5A1u + 6A2g + 5B1u + 4B2u"}, "mean_electronic_permittivity_in_PBEsol": null}, "ground_state": {"method": "r²SCAN", "program": "dft", "energy_above_hull_meV_per_atom": 0, "magnetic_order": "antiferromagnetic"}, "notes_on_the_results": {"notes": ["By the unsettled areas, the line of largest area, at 572 cm⁻¹ and of symmetry A1g, has an efficiency of 25930 × 10⁻⁹ per cm and steradian, and 51% of the area of all the lines. Together, they have 50837 × 10⁻⁹ per cm and steradian.", "In the vibration at 572 cm⁻¹, with the largest move of an atom taken as 0.1 Å, the first-order changes of length include +0.10 Å for Cu–O (1.93 Å long) and −0.05 Å for Bi–O (2.15 to 2.33 Å long).", "With a least direct gap of only 0.61 eV in PBEsol, the Raman strengths are rough, and in our test a gap of 1.2 eV gave ZnO the wrong strongest line. They grow fast as a gap narrows, so any error in the gap shows in them, and a laser of 2.33 eV that is near the real gap, or above it, gives other strengths, by resonance.", "A separate calculation of its harmonic spectrum, by frozen waves, found no imaginary mode at its own wavevectors.", "The remaining notes are on the crystal's structure and ground state.", "Without a U, the gap in r²SCAN of a compound with moments on an open d shell can be several times too narrow."]}, "run_times": {"this_property": ["r²SCAN finite-difference Γ-point phonons with their ground state, 2 runs (28 atoms, spin-polarised): 23 min (54 k-points) and 70 min (192 k-points) on 16 vCPUs (AMD EPYC).", "PBEsol single point, 2 runs (28 atoms, spin-polarised): 25 s (24 k-points) and 79 s (90 k-points) on 4 vCPUs (AMD EPYC).", "PBEsol DFPT Raman tensors and χ⁽²⁾ with their ground state (28 atoms, 36 k-points, 288-point k-mesh for the field's response in a reduced basis, spin-polarised): 57 min on 16 vCPUs (AMD EPYC).", "PBEsol single point with band energies, 3 runs (28 atoms, 90 k-points, spin-polarised): from 46 s (bands at 34 k-points) to 1.8 min (bands at 62 k-points) on 16 vCPUs (AMD EPYC), summing to 3.5 min.", "Together these used 41 vCPU-hours."]}}